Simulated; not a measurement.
{"formula": "W7MoSe16", "space_group": "P-6m2", "property": "point defect", "of": {"defect": "Se on Mo's site"}, "method": {"name": "DD-RSH-CAM supercell at one k-point, with the atoms held where r²SCAN+rVV10 left them after a search in PBEsol, and corrected for its size", "program": "VASP 6.6.1, with our DFT code for the band gap and the permittivities, and pydefect 0.10.1 for the correction", "known_error": "This sort of defect wasn't checked systematically, but donors' levels deeper than 0.1 eV were 0.4 eV from measured ones on average, and anion vacancies' 0.2 eV."}, "notes": ["Charges from +2 to −2 were calculated, in a supercell of 72 atoms whose images lie 11.4 Å apart. There, at one mean-value k-point, away from Γ, VASP relaxed 17 defect structures with PBEsol, and then, with r²SCAN+rVV10, the best at each charge that the defect held. A relaxation stops, often at its first step in the second functional, once it is predicted to gain under 4 meV more in the first or 8 meV in the second, and that gain is counted. One that runs out of steps may have up to 50 meV left. The size correction (after Kumagai and Oba) uses a static permittivity of 6.4 to 14.8 by axis.", "Only the nearest neighbours are listed, so longer bonds may be left out."], "caution": "Some of these results are doubtful; see the notes after them.", "values": {"host_band_gap_eV": 1.47, "stable_charges": [1, 0, -1], "transition_levels": [{"charges": "+1/0", "above_valence_band_eV": 0.1, "below_conduction_band_eV": 1.37}, {"charges": "0/-1", "above_valence_band_eV": 0.96, "below_conduction_band_eV": 0.52}]}, "structure": {"cell": {"a": 6.602, "c": 13.143}, "sites": [["W", "1a", 0, 0, 0], ["W", "3j", 0.5, 0.5, 0], ["W", "3k", 0.8327, 0.1673, 0.5], ["Mo", "1d", "1/3", "2/3", 0.5], ["Se", "2g", 0, 0, 0.3737], ["Se", "2h", "1/3", "2/3", 0.1267], ["Se", "6n", 0.5001, 0.4999, 0.3734], ["Se", "6n", 0.8333, 0.1667, 0.1267]], "relaxed_in": "r²SCAN+rVV10", "starting_structure": "an ordered model of a disordered alloy, made by putting other elements into a structure from the Materials Project or the Crystallography Open Database and relaxing it with the learned potential PET-OMat"}, "ground_state": {"method": "r²SCAN+rVV10", "program": "our DFT code", "energy_above_hull_meV_per_atom": 0, "magnetic_order": "none"}, "notes_on_the_results": {"notes": ["VASP then ran DD-RSH-CAM on four of the defect's structures and on the perfect cell, with the atoms held. Those are the states that were stable in r²SCAN or might become so, and the hybrid hasn't tested any other charge. The valence-band top is the perfect cell's highest level, moved by r²SCAN's step from its k-point to the true top, and the gap of 1.5 eV is DD-RSH-CAM's by our DFT code. These values leave out spin–orbit coupling, which narrows the ground state's gap by 0.07 eV. DD-RSH-CAM's share of exact exchange falls from 100% at short range to 8% at long range, which is the inverse of the crystal's electronic permittivity, and is half way between at 0.4 Å. Where a band edge is made of d levels whose shell isn't full, DD-RSH-CAM's gap can be far too wide: by 1 to 3 eV in the monoxides from MnO to NiO (Liu et al., 2020, J. Phys.: Condens. Matter 32, 015502). In our tests it is 0.7 eV too wide in TiO₂, whose shell is empty, and in LiCoO₂, whose cobalt has no moment, it is 6.5 eV where HSE06 gives 4.2.", "As the Fermi level rises through the gap, the defect's charge goes from +1 to 0, then −1. (+1/0) lies 0.10 eV above the valence-band top and 1.37 eV below the conduction-band bottom. (0/−1) lies 0.96 eV above the valence-band top and 0.52 eV below the conduction-band bottom.", "Counting from the valence-band top, the study from r²SCAN+rVV10's energies, in HSE06's gap of 1.5 eV, has (+1/0) at 0.08 eV; (0/−1) at 0.88 eV; (−1/−2) at 1.35 eV. That puts (+1/0) 1.41 eV, (0/−1) 0.60 eV and (−1/−2) 0.13 eV below HSE06's conduction-band bottom.", "At a charge of +1, with one unpaired electron and 68% of the atoms' spin on four W, it has 4 Se at 2.54 Å and 2 W at 2.78 to 2.81 Å, where Mo had 6 Se at 2.53 Å (of which 2 Se are now 3.14 to 3.21 Å away), and lies 0.7 Å off the site. At a charge of 0, it has 4 Se at 2.54 Å and 2 W at 2.74 Å, where Mo had 6 Se at 2.53 Å (of which 2 Se are now 3.17 to 3.20 Å away), and lies 0.8 Å off the site. At a charge of −1, with one unpaired electron and 61% of the atoms' spin on two W, it has 4 Se at 2.54 Å and 2 W at 2.76 Å, where Mo had 6 Se at 2.53 Å (of which 2 Se are now 3.18 Å away), and lies 0.8 Å off the site.", "The level (+1/0) lies so near the valence-band top that the charge +1 may not be stable.", "The remaining notes are on the crystal's structure and ground state.", "At its size, the gap in r²SCAN+rVV10 is typically 20 to 40% too narrow, by our tests, and can be under half the real one."]}, "run_times": {"this_property": ["Our DFT code, r²SCAN DFPT permittivity and Born charges with their ground state (24 atoms, 75 k-points, further k-points of its own for the field's response): 4.0 min on 4 vCPUs (AMD EPYC 9R45).", "Our DFT code, RPA@r²SCAN dielectric matrix at one q-point with its ground state (24 atoms, 4 k-points, 2,069 empty bands, 150 eV screening cutoff): 87 s on 16 vCPUs (AMD EPYC).", "Our DFT code, DD-RSH-CAM single point (24 atoms, 32 k-points): 3.7 min on 16 vCPUs (AMD EPYC).", "Our DFT code, DD-RSH-CAM's screened stand-in single point with band energies (24 atoms, 32 k-points, bands at 3 k-points): 3.0 min on 32 vCPUs (AMD EPYC).", "Our DFT code, r²SCAN single point, 2 runs (24 atoms): 18 s (32 k-points) and 41 s (108 k-points) on 4 vCPUs (AMD EPYC 9R45).", "Our DFT code, r²SCAN single point with band energies (24 atoms, 32 k-points, bands at 40 k-points): 27 s on 16 vCPUs (AMD EPYC).", "Our DFT code, r²SCAN single point with band energies, 3 runs (24 atoms): from 33 s (32 k-points, bands at 8 k-points) to 36 s (75 k-points, bands at 4 k-points) on 4 vCPUs (AMD EPYC), summing to 1.7 min.", "Our DFT code, HSE06 single point with band energies (24 atoms, 32 k-points, bands at 2 k-points): 2.4 min on 32 vCPUs (AMD EPYC).", "Our DFT code, r²SCAN DFPT Γ-point phonons, permittivity and Born charges with their ground state (24 atoms, 75 k-points, further k-points of its own for the field's response): 4.9 min on 16 vCPUs (AMD EPYC).", "pydefect, finite-size charge corrections, 19 runs: 2 to 3 s each on 4 vCPUs (AMD EPYC), summing to 42 s.", "Its runs, timed or not, include those on the perfect crystal, and the semilocal search for the defect's structures."]}}